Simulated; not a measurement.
{"formula": "La2Si2O7", "space_group": "P-1", "property": "Seebeck coefficient against doping and temperature", "of": {"carriers": "holes"}, "method": {"name": "Boltzmann equation at a constant relaxation time, on HSE06's bands with spin–orbit coupling, as our own script fitted them to its levels and r²SCAN's", "program": "The DFT code and BoltzTraP2 26.3.1"}, "notes": ["BoltzTraP2 interpolated the bands from 83 k-points that symmetry leaves distinct, and misses further points near the edges by about 4 meV.", "Each mass is that of one parabolic band with as many holes and the same conductivity or Seebeck coefficient.", "The values without an axis are for grains of all orientations side by side. In so low a symmetry the axes are the conductivity's principal ones, which are found anew at each doping and temperature.", "While one sign of carrier conducts, the coefficient depends on how the relaxation time changes with energy, and not on its length. The second set of values has scattering in proportion to the density of states, which in doped crystals missed measurements by more, nearly always falling short, and sometimes had the wrong sign.", "The highest power factor is sought among the dopings of 10¹⁷ to 10²¹ per cm³ that give the coefficient the carriers' own sign, and leave the Fermi level within 0.5 eV of the gap.", "Doping only moves the Fermi level in the static crystal's bands, which is crude at 10²¹ per cm³. Phonon drag and polarons are left out, and whether the crystal can be so doped or so heated isn't calculated.", "The remaining notes are on the crystal's structure and ground state.", "The gap in r²SCAN is typically 20 to 30% too narrow, by our tests."], "caution": "Some of these results are doubtful; see the notes after them.", "structure": {"cell": {"a": 6.82, "b": 6.875, "c": 12.517, "alpha": 82.84, "beta": 88.3, "gamma": 88.88}, "sites": [["La", "2i", 0.0809, 0.3337, 0.1558], ["La", "2i", 0.2377, 0.7152, 0.3517], ["La", "2i", 0.3226, 0.2631, 0.8615], ["La", "2i", 0.3692, 0.8671, 0.6394], ["Si", "2i", 0.1625, 0.8141, 0.0885], ["Si", "2i", 0.1634, 0.1942, 0.4118], ["Si", "2i", 0.2268, 0.3956, 0.6068], ["Si", "2i", 0.4302, 0.7844, 0.8962], ["O", "2i", 0.0037, 0.3266, 0.9517], ["O", "2i", 0.0182, 0.8663, 0.6546], ["O", "2i", 0.0608, 0.9817, 0.1499], ["O", "2i", 0.0766, 0.4155, 0.7086], ["O", "2i", 0.0926, 0.2832, 0.5242], ["O", "2i", 0.2937, 0.6384, 0.8385], ["O", "2i", 0.2974, 0.3521, 0.3363], ["O", "2i", 0.2995, 0.9035, 0.9827], ["O", "2i", 0.3035, 0.5971, 0.5423], ["O", "2i", 0.3085, 0.67, 0.1655], ["O", "2i", 0.3072, 0.0053, 0.447], ["O", "2i", 0.3804, 0.3151, 0.045], ["O", "2i", 0.4026, 0.2505, 0.6531], ["O", "2i", 0.4886, 0.9621, 0.8039]], "relaxed_in": "r²SCAN", "starting_structure": "a measured one from the Crystallography Open Database"}, "values": {"seebeck_coefficient_microvolt_per_K": null}, "ground_state": {"method": "r²SCAN", "program": "dft", "energy_above_hull_meV_per_atom": 0, "magnetic_order": "none"}, "notes_on_the_results": {"notes": ["The fit to HSE06's levels misses by more than our check allows. So the figures are only a guide, and aren't counted as this crystal's values.", "The holes are so heavy that they may hop rather than move in bands, which the calculation assumes.", "The bands are r²SCAN's, corrected by a fit to HSE06's own levels at 59 k-points. Near the edges the fit misses a point that is left out of it by about 31 meV, on average.", "The bands have a gap of 6.91 eV, against a gap of 5.35 eV in r²SCAN with spin–orbit coupling. HSE06 places f bands only roughly, so these results would be unreliable if the narrow f bands of La lay near a band edge, which this calculation doesn't tell.", "Within 0.3 eV of their top, the valence bands have maxima at a point near k = (0.05, 0.13, −0.36) (2 valleys), at the zone-boundary point k = (0.5, 0, 0.5) (one valley, 0.21 eV lower), at the zone-boundary point k = (0, 0.5, 0) (one valley, 0.22 eV lower), at the zone-boundary point k = (0.5, 0, 0) (one valley, 0.28 eV lower) and further off at other points. Here k is in the reciprocal axes of the conventional cell. Near the conduction band's bottom the fit misses one of HSE06's own levels by 87 meV. Valleys with a barrier of under 15 meV between them count as one."], "on_the_method": {"known_error": "In our only tests with gaps over 1 eV in r²SCAN, on three oxides and TiCoSb, whose gaps reach 2.2 eV, it fell short of all 14 measured coefficients, typically by a third."}}, "run_times": {"this_property": ["r²SCAN+SOC single point with band energies, 6 runs (44 atoms, 16 k-points): from 40 s (bands at 5 k-points) to 87 s (bands at 38 k-points) on 16 vCPUs (AMD EPYC), summing to 6.8 min.", "Gaussian-process model of a hybrid's correction to the bands, 5 runs: 1 to 3 s each on 4 vCPUs (AMD EPYC), summing to 9 s.", "HSE06+SOC single point with band energies, 9 runs (44 atoms, 9 k-points, bands at 6 k-points, light settings): 2.8 to 4.4 min each on 32 vCPUs (AMD EPYC), summing to 35 min.", "BoltzTraP2, band interpolation and Boltzmann transport (44 atoms, 67 bands, 83 irreducible k-points): 6 s on 4 vCPUs (AMD EPYC).", "BoltzTraP2, band interpolation and search for valleys (44 atoms, 67 bands, 83 irreducible k-points): 2 s on 4 vCPUs (AMD EPYC).", "Together these used 21 vCPU-hours."]}}